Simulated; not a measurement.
{"material": "La₀.₅Bi₀.₅Al₀.₅Sc₀.₅O₃/SrZr₀.₅Ti₀.₅O₃ on SrZr₀.₅Ti₀.₅O₃(001)", "family": "junctions of perovskite oxides", "design": {"substrate": "SrZr0.5Ti0.5O3", "face": "001", "first": "La0.5Bi0.5Al0.5Sc0.5O3", "second": "SrZr0.5Ti0.5O3"}, "junction": "La₀.₅Bi₀.₅Al₀.₅Sc₀.₅O₃/SrZr₀.₅Ti₀.₅O₃ on SrZr₀.₅Ti₀.₅O₃(001)", "structure": "perovskite", "substrate": "SrZr₀.₅Ti₀.₅O₃", "face": "(001)", "method": {"program": "dft", "version": "0.2.0 for most permittivities and relaxations of superlattices", "settings": "PAW at 520 eV. Each layer is relaxed in r²SCAN as a strained bulk crystal. Its band edges are those of a dielectric-dependent hybrid, which is PBE0 with its share of exact exchange set once to the inverse of the layer's electronic permittivity in r²SCAN. r²SCAN adds the shifts from a finer k-mesh and from spin–orbit coupling. The potentials at the atoms of an r²SCAN superlattice line up the two layers, whose middles are held while the interfaces relax, and the barriers are the mean of its two interfaces'."}, "check_against_measurements": {"summary": "The barrier for holes was compared with five measured junctions (Schafranek et al., 2011; Treske et al., 2015; Baniecki et al., 2017; Kim et al., 2019; Hoffmann et al., 2026), which are too few for a verdict. Two of the five are photoemission values that their authors think 0.3 and 0.4 eV too small, and two more junctions were left out since laboratories disagree. Its mean error was 0.58 eV in a value, more than the measured values' mean size of 0.34 eV, and 0.43 eV in a change between two junctions, which beats predicting no change (0.73 eV) only through one of the five. Two barriers calculated as 1.1 eV were measured as 0.16 and 0.30 eV, and one calculated as −0.54 eV as 0.15 eV. HSE06, which hadn't been chosen beforehand, did better on the same five, with 0.37 eV in a value and 0.16 eV in a change. The barrier for electrons did worse than predicting no change, with a mean error of 1.2 eV on six junctions, whose values were derived from valence offsets and gaps, or from tunnelling fits that their authors call underestimates (Kim et al., 2017 and 2019; Cho et al., 2021). Alloys and the gaps are unchecked.", "properties": {"barrier for holes": {"bar": "missed, with too few cases, an error in a change of 0.43 eV, against a bar of 0.35 and 0.73 for predicting no change, and an error in a value of 0.58 eV, against a bar of 0.17", "least_change_taken_as_resolved": "0.75 eV"}}, "failed": {"barrier for electrons": "an error in a change of 0.83 eV, against a bar of 0.13 and 0.27 for predicting no change"}}, "warnings": "An alloy is one small ordered cell, the interfaces are undoped, and the atoms don't vibrate. Whether a layer could be grown, or would relax its strain, separate or take another structure, is untested. Each bulk layer keeps a centre of inversion, so a ferroelectric is calculated unpolarised. The superlattice's free planes can polarise. In five junctions with a titanate, barring their moves in the plane changed the r²SCAN line-up by up to 0.05 eV. Relaxed in the DFT code's r²SCAN, eleven alloys' lattice constants lay from 0.1% below to 0.8% above the interpolated ones, so an alloy's strains can be out by that much. Two B cations in equal amounts are in rock-salt order, whose gap may be far from a random alloy's. The layers share an AO plane at one interface and a BO₂ plane at the other, and the barriers are the mean of the two. Those planes leave no charge even where the cations' valences differ, so any electron gas is left out.", "definitions": "The barrier for electrons is the second layer's conduction edge less the first's, and that for holes is the first's valence edge less the second's. Of the four methods, the last is the result, and the only one that the check against measurements speaks of. The substrate only sets the lattice in the plane. Strain is positive under tension, against a lattice that in an alloy is interpolated linearly between calculated ones.", "barriers_from_the_first_layer_into_the_second_eV": {"r²SCAN": {"electrons": -0.813, "holes": 0.388}, "HSE06": {"electrons": -0.613, "holes": 0.591}, "dielectric-dependent hybrid": {"electrons": -0.588, "holes": 0.637}, "that hybrid with spin–orbit coupling": {"electrons": 0.004, "holes": 0.634}}, "calculated_alignment": "between straddling and staggered, as one barrier is under 0.1 eV", "layers": [{"material": "La₀.₅Bi₀.₅Al₀.₅Sc₀.₅O₃", "is_an_ordered_model_of_an_alloy": true, "strains_along_the_cell_vectors_in_the_plane_percent": [2.38, 2.38], "principal_strains_in_the_plane_percent": [2.38, 2.38], "strain_along_the_growth_percent": -1.19, "mean_bonds_A": {"Al–O": 1.937, "Sc–O": 2.111}, "mean_B_O_B_angles_degrees": {"in the plane": 157.1, "across the plane": 154.7}, "electronic_permittivity_r2scan": 5.18, "share_of_exact_exchange": 0.193, "orbitals_of_the_edges_r2scan": {"valence": {"O 2p": 0.82, "Al 3p": 0.007, "Bi 6s": 0.146, "Bi 6p": 0.013}, "conduction": {"O 2s": 0.079, "O 2p": 0.097, "Sc 4s": 0.01, "Sc 3d": 0.186, "La 6s": 0.034, "La 5d": 0.032, "La 4f": 0.015, "Bi 6s": 0.008, "Bi 6p": 0.526}}, "gap_eV": {"r²SCAN": 3.575, "HSE06": 4.282, "dielectric-dependent hybrid": 4.559, "that hybrid with spin–orbit coupling": 3.96}, "structure_before_relaxing_A": {"symbols": ["O", "O", "O", "O", "O", "O", "O", "O", "O", "O", "O", "O", "Al", "Sc", "Sc", "Al", "La", "Bi", "La", "Bi"], "cell": [[5.668, 0.0, 0.0], [0.0, 5.668, 0.0], [0.0, 0.0, 7.719089]], "positions": [[1.2753, 1.5587, -0.192979], [4.1093, 1.2753, 0.192979], [1.5587, 4.3927, -0.192979], [4.3927, 4.1093, 0.192979], [0.283397, 0.0, 1.929772], [2.550603, 2.834, 1.929772], [1.5587, 1.2753, 4.052524], [4.3927, 1.5587, 3.666565], [1.2753, 4.1093, 4.052524], [4.1093, 4.3927, 3.666565], [-0.283397, 0.0, 5.789317], [3.117397, 2.834, 5.789317], [0.0, 0.0, 0.0], [2.834, 2.834, 0.0], [0.0, 0.0, 3.859544], [2.834, 2.834, 3.859544], [2.834, 0.0, 1.929772], [0.0, 2.834, 1.929772], [2.834, 0.0, 5.789317], [0.0, 2.834, 5.789317]]}, "structure_after_relaxing_A": {"symbols": ["O", "O", "O", "O", "O", "O", "O", "O", "O", "O", "O", "O", "Al", "Sc", "Sc", "Al", "La", "Bi", "La", "Bi"], "cell": [[5.668, 0.0, 0.0], [0.0, 5.668, 0.0], [-0.024926, -0.204236, 7.736221]], "positions": [[1.086492, 1.397201, 7.496936], [4.095002, 1.130695, 0.267702], [1.548072, 4.333069, 7.468519], [4.556582, 4.066564, 0.239285], [0.374457, 0.151901, 1.829935], [2.390096, 2.764789, 2.021336], [1.695504, 1.132791, 4.078873], [4.322349, 1.509784, 3.528547], [1.320725, 3.95398, 4.207674], [3.94757, 4.330973, 3.657348], [5.268617, -0.356137, 5.906286], [3.252978, 2.698975, 5.714885], [-0.0, 0.0, 0.0], [2.834, 2.834, 0.0], [-0.012463, -0.102118, 3.868111], [2.821537, 2.731882, 3.868111], [2.841445, -0.059321, 1.982407], [0.053247, 2.453947, 1.838763], [2.801628, -0.144915, 5.753814], [-0.078173, 3.009817, 5.897458]]}}, {"material": "SrZr₀.₅Ti₀.₅O₃", "is_an_ordered_model_of_an_alloy": true, "strains_along_the_cell_vectors_in_the_plane_percent": [0.0, 0.0], "principal_strains_in_the_plane_percent": [-0.0, -0.0], "strain_along_the_growth_percent": 0.02, "mean_bonds_A": {"Zr–O": 2.086, "Ti–O": 1.967}, "mean_B_O_B_angles_degrees": {"in the plane": 163.5, "across the plane": 162.3}, "electronic_permittivity_r2scan": 4.84, "share_of_exact_exchange": 0.207, "orbitals_of_the_edges_r2scan": {"valence": {"O 2p": 0.992}, "conduction": {"O 2p": 0.026, "Zr 4d": 0.277, "Ti 3d": 0.695}}, "gap_eV": {"r²SCAN": 3.151, "HSE06": 4.26, "dielectric-dependent hybrid": 4.608, "that hybrid with spin–orbit coupling": 4.598}, "structure_before_relaxing_A": {"symbols": ["O", "O", "O", "O", "O", "O", "O", "O", "O", "O", "O", "O", "Zr", "Ti", "Ti", "Zr", "Sr", "Sr", "Sr", "Sr"], "cell": [[5.668, 0.0, 0.0], [0.0, 5.668, 0.0], [0.0, 0.0, 8.016]], "positions": [[1.2753, 1.5587, -0.200394], [4.1093, 1.2753, 0.200394], [1.5587, 4.3927, -0.200394], [4.3927, 4.1093, 0.200394], [0.283408, 0.0, 2.004], [2.550592, 2.834, 2.004], [1.2753, 1.5587, 4.208394], [4.1093, 1.2753, 3.807606], [1.5587, 4.3927, 4.208394], [4.3927, 4.1093, 3.807606], [-0.283408, 0.0, 6.012], [3.117408, 2.834, 6.012], [0.0, 0.0, 0.0], [2.834, 2.834, 0.0], [0.0, 0.0, 4.008], [2.834, 2.834, 4.008], [2.834, 0.0, 2.004], [0.0, 2.834, 2.004], [2.834, 0.0, 6.012], [0.0, 2.834, 6.012]]}, "structure_after_relaxing_A": {"symbols": ["O", "O", "O", "O", "O", "O", "O", "O", "O", "O", "O", "O", "Zr", "Ti", "Ti", "Zr", "Sr", "Sr", "Sr", "Sr"], "cell": [[5.668, 0.0, 0.0], [0.0, 5.668, 0.0], [-0.014312, 0.0, 8.017658]], "positions": [[1.32167, 1.584506, 7.789135], [4.079656, 1.329941, 0.228865], [1.574032, 4.338059, 7.788793], [4.332018, 4.083494, 0.228523], [0.305485, 0.039366, 2.064684], [2.521359, 2.873366, 1.944144], [1.2385, 1.504059, 4.237694], [4.162826, 1.249494, 3.780306], [1.490862, 4.418506, 4.237351], [4.415188, 4.163941, 3.779964], [5.348203, -0.039366, 5.952973], [3.132329, 2.794634, 6.073513], [-0.0, 0.0, -0.0], [2.834, 2.834, -0.0], [-0.007156, 0.0, 4.008829], [2.826844, 2.834, 4.008829], [2.85059, -0.089559, 2.001351], [-0.023746, 2.744441, 2.007478], [2.803098, 0.089559, 6.016307], [0.009434, 2.923559, 6.01018]]}}], "superlattice": {"thicknesses_A": {"La₀.₅Bi₀.₅Al₀.₅Sc₀.₅O₃": 21.3, "SrZr₀.₅Ti₀.₅O₃": 26.1}, "atoms_held": [1, 3, 6, 8, 11, 14, 17, 20, 23, 26, 29, 31, 34, 36, 39, 42, 45, 48, 51, 53, 56, 59, 63, 66, 70, 73, 76, 79, 82, 85, 89, 92, 95, 98, 102, 105, 108, 111, 115, 118], "structure_before_relaxing_A": {"symbols": ["O", "O", "O", "O", "O", "O", "O", "O", "O", "O", "O", "O", "O", "O", "O", "O", "O", "O", "O", "O", "O", "O", "O", "O", "O", "O", "O", "O", "O", "O", "O", "O", "O", "Al", "Al", "Al", "Sc", "Sc", "Sc", "Sc", "Sc", "Al", "Al", "Al", "La", "La", "La", "Bi", "Bi", "Bi", "La", "La", "Bi", "Bi", "Bi", "O", "O", "O", "O", "O", "O", "O", "O", "O", "O", "O", "O", "O", "O", "O", "O", "O", "O", "O", "O", "O", "O", "O", "O", "O", "O", "O", "O", "O", "O", "O", "O", "O", "O", "O", "O", "O", "O", "O", "Zr", "Zr", "Zr", "Ti", "Ti", "Ti", "Ti", "Ti", "Ti", "Ti", "Zr", "Zr", "Zr", "Sr", "Sr", "Sr", "Sr", "Sr", "Sr", "Sr", "Sr", "Sr", "Sr", "Sr", "Sr", "Sr"], "cell": [[5.668, 0.0, 0.0], [0.0, 5.668, 0.0], [-0.11506, -0.561649, 47.331996]], "positions": [[0.996358, 1.039788, 47.092711], [1.086492, 1.397201, 7.496936], [1.061566, 1.192965, 15.233157], [4.070076, 0.926459, 8.003923], [4.04515, 0.722223, 15.740144], [1.457938, 3.975656, 47.064294], [1.548072, 4.333069, 7.468519], [1.523146, 4.128833, 15.20474], [4.531656, 3.862328, 7.975506], [4.50673, 3.658092, 15.711727], [0.374457, 0.151901, 1.829935], [0.349531, -0.052335, 9.566156], [0.324605, 5.411429, 17.302377], [2.390096, 2.764789, 2.021336], [2.36517, 2.560553, 9.757557], [2.340244, 2.356317, 17.493778], [1.695504, 1.132791, 4.078873], [1.670578, 0.928555, 11.815094], [1.645652, 0.724319, 19.551315], [4.322349, 1.509784, 3.528547], [4.297423, 1.305548, 11.264768], [4.272497, 1.101312, 19.000989], [1.320725, 3.95398, 4.207674], [1.295799, 3.749744, 11.943895], [1.270873, 3.545508, 19.680116], [3.94757, 4.330973, 3.657348], [3.922644, 4.126737, 11.393569], [3.897718, 3.922501, 19.12979], [5.268617, 5.311863, 5.906286], [5.243691, 5.107627, 13.642507], [3.252978, 2.698975, 5.714885], [3.228052, 2.494739, 13.451106], [3.203126, 2.290503, 21.187327], [0.0, -0.0, -0.0], [5.643074, 5.463764, 7.736221], [5.618148, 5.259528, 15.472442], [2.809074, 2.629764, 7.736221], [2.784148, 2.425528, 15.472442], [5.655537, 5.565882, 3.868111], [5.630611, 5.361646, 11.604332], [5.605685, 5.15741, 19.340553], [2.821537, 2.731882, 3.868111], [2.796611, 2.527646, 11.604332], [2.771685, 2.32341, 19.340553], [2.841445, 5.608679, 1.982407], [2.816519, 5.404443, 9.718628], [2.791593, 5.200207, 17.454849], [0.053247, 2.453947, 1.838763], [0.028321, 2.249711, 9.574984], [0.003395, 2.045475, 17.311205], [2.801628, 5.523085, 5.753814], [2.776702, 5.318849, 13.490035], [5.589827, 3.009817, 5.897458], [5.564901, 2.805581, 13.633679], [5.539975, 2.601345, 21.3699], [1.263857, 1.022857, 23.050499], [1.249546, 1.022857, 31.068157], [1.235233, 1.022857, 39.085815], [4.007531, 0.768292, 23.507887], [3.993219, 0.768292, 31.525545], [3.978908, 0.768292, 39.543203], [4.079656, 1.329941, 0.228865], [1.51622, 3.77641, 23.050157], [1.501908, 3.77641, 31.067815], [1.487596, 3.77641, 39.085473], [4.259894, 3.521845, 23.507545], [4.245582, 3.521845, 31.525203], [4.23127, 3.521845, 39.542861], [4.332018, 4.083494, 0.228523], [0.233361, 5.145717, 25.343706], [0.219049, 5.145717, 33.361364], [0.204737, 5.145717, 41.379022], [2.449234, 2.311717, 25.223166], [2.434922, 2.311717, 33.240824], [2.42061, 2.311717, 41.258482], [1.166375, 0.94241, 27.516716], [1.152064, 0.94241, 35.534374], [1.137751, 0.94241, 43.552032], [4.090701, 0.687845, 27.059328], [4.07639, 0.687845, 35.076986], [4.062078, 0.687845, 43.094644], [1.418738, 3.856857, 27.516373], [1.404425, 3.856857, 35.534031], [1.390113, 3.856857, 43.551689], [4.343063, 3.602292, 27.058986], [4.328752, 3.602292, 35.076644], [4.31444, 3.602292, 43.094302], [5.29039, 5.066985, 21.214337], [5.276078, 5.066985, 29.231995], [5.261766, 5.066985, 37.249653], [5.247454, 5.066985, 45.267311], [3.060205, 2.232985, 29.352535], [3.045893, 2.232985, 37.370193], [3.03158, 2.232985, 45.387851], [5.595876, 5.106351, 23.279022], [5.581564, 5.106351, 31.29668], [5.567252, 5.106351, 39.314338], [2.761876, 2.272351, 23.279022], [2.747563, 2.272351, 31.29668], [2.733251, 2.272351, 39.314338], [2.834, 2.834, 0.0], [5.58872, 5.106351, 27.287851], [5.574408, 5.106351, 35.305509], [5.560096, 5.106351, 43.323167], [2.754719, 2.272351, 27.287851], [2.740407, 2.272351, 35.305509], [2.726095, 2.272351, 43.323167], [2.778466, 5.016792, 25.280373], [2.764154, 5.016792, 33.298031], [2.749842, 5.016792, 41.315689], [5.57213, 2.182792, 25.2865], [5.557818, 2.182792, 33.304158], [5.543506, 2.182792, 41.321816], [2.745285, 5.19591, 21.277671], [2.730973, 5.19591, 29.295329], [2.716661, 5.19591, 37.312987], [2.70235, -0.47209, 45.330645], [-0.06269, 2.36191, 29.289202], [-0.077002, 2.36191, 37.30686], [-0.091314, 2.36191, 45.324518]]}, "structure_after_relaxing_A": {"symbols": ["O", "O", "O", "O", "O", "O", "O", "O", "O", "O", "O", "O", "O", "O", "O", "O", "O", "O", "O", "O", "O", "O", "O", "O", "O", "O", "O", "O", "O", "O", "O", "O", "O", "Al", "Al", "Al", "Sc", "Sc", "Sc", "Sc", "Sc", "Al", "Al", "Al", "La", "La", "La", "Bi", "Bi", "Bi", "La", "La", "Bi", "Bi", "Bi", "O", "O", "O", "O", "O", "O", "O", "O", "O", "O", "O", "O", "O", "O", "O", "O", "O", "O", "O", "O", "O", "O", "O", "O", "O", "O", "O", "O", "O", "O", "O", "O", "O", "O", "O", "O", "O", "O", "O", "Zr", "Zr", "Zr", "Ti", "Ti", "Ti", "Ti", "Ti", "Ti", "Ti", "Zr", "Zr", "Zr", "Sr", "Sr", "Sr", "Sr", "Sr", "Sr", "Sr", "Sr", "Sr", "Sr", "Sr", "Sr", "Sr"], "cell": [[5.668, 0.0, 0.0], [0.0, 5.668, 0.0], [-0.11506, -0.561649, 47.331996]], "positions": [[1.263369, 0.915117, 47.116175], [1.086492, 1.397201, 7.496936], [1.006804, 1.236873, 15.243914], [4.070076, 0.926459, 8.003923], [3.935675, 0.651664, 15.650906], [1.355631, 3.769124, 47.144781], [1.548072, 4.333069, 7.468519], [1.53639, 4.156547, 15.275126], [4.531656, 3.862328, 7.975506], [4.531131, 3.625543, 15.694186], [0.330458, 0.125044, 1.777157], [0.349531, -0.052335, 9.566156], [0.207981, 5.466213, 17.294434], [2.567995, 2.800797, 1.915287], [2.36517, 2.560553, 9.757557], [2.390535, 2.274795, 17.477919], [1.707542, 1.139518, 4.016943], [1.670578, 0.928555, 11.815094], [1.617084, 0.733465, 19.491791], [4.317616, 1.522823, 3.468899], [4.297423, 1.305548, 11.264768], [4.352973, 1.270173, 19.258868], [1.340377, 3.960591, 4.16408], [1.295799, 3.749744, 11.943895], [1.073426, 3.419157, 19.439795], [3.946656, 4.344171, 3.636837], [3.922644, 4.126737, 11.393569], [3.817692, 3.959338, 19.094774], [5.276772, 5.31457, 5.88477], [5.243691, 5.107627, 13.642507], [3.259525, 2.678471, 5.691831], [3.228052, 2.494739, 13.451106], [3.08049, 2.469837, 21.255975], [-0.03124, -0.09998, -0.068661], [5.643074, 5.463764, 7.736221], [5.569759, 5.288859, 15.467986], [2.809074, 2.629764, 7.736221], [2.814923, 2.414085, 15.453229], [5.671737, 5.545188, 3.809875], [5.630611, 5.361646, 11.604332], [5.580335, 5.185936, 19.322678], [2.798305, 2.741576, 3.82742], [2.796611, 2.527646, 11.604332], [2.690768, 2.344833, 19.361714], [2.805073, 5.586146, 1.878082], [2.816519, 5.404443, 9.718628], [2.736427, 5.213039, 17.434252], [-0.248208, 2.438023, 1.777301], [0.028321, 2.249711, 9.574984], [0.118163, 2.138176, 17.341348], [2.799234, 5.53167, 5.713918], [2.776702, 5.318849, 13.490035], [5.583887, 3.023399, 5.898161], [5.564901, 2.805581, 13.633679], [5.338451, 2.488647, 21.033689], [1.280499, 1.019259, 22.995011], [1.249546, 1.022857, 31.068157], [1.21789, 1.030992, 39.11295], [4.000104, 0.778768, 23.411137], [3.993219, 0.768292, 31.525545], [3.954357, 0.74809, 39.553201], [4.253139, 1.327441, 0.259042], [1.54223, 3.810658, 23.206953], [1.501908, 3.77641, 31.067815], [1.496928, 3.78305, 39.114699], [4.242284, 3.533802, 23.60279], [4.245582, 3.521845, 31.525203], [4.238101, 3.497951, 39.555176], [4.293765, 4.214221, 0.221539], [0.212512, 5.22465, 25.367061], [0.219049, 5.145717, 33.361364], [0.155444, 5.136378, 41.425186], [2.447395, 2.201406, 25.224428], [2.434922, 2.311717, 33.240824], [2.433653, 2.300076, 41.297427], [1.171112, 0.930434, 27.565821], [1.152064, 0.94241, 35.534374], [1.08673, 0.956025, 43.586533], [4.091237, 0.699617, 27.103443], [4.07639, 0.687845, 35.076986], [4.012974, 0.647348, 43.205937], [1.39636, 3.844505, 27.483883], [1.404425, 3.856857, 35.534031], [1.39168, 3.867106, 43.586163], [4.316846, 3.619695, 27.039687], [4.328752, 3.602292, 35.076644], [4.311608, 3.570498, 43.197244], [5.271141, 4.783641, 21.301683], [5.269022, 5.043546, 29.237667], [5.261766, 5.066985, 37.249653], [5.291899, 5.060245, 45.400773], [3.057518, 2.252194, 29.354354], [3.045893, 2.232985, 37.370193], [2.980732, 2.225404, 45.440339], [5.57718, 5.118314, 23.331137], [5.581564, 5.106351, 31.29668], [5.561458, 5.100772, 39.351613], [2.7038, 2.290458, 23.290725], [2.747563, 2.272351, 31.29668], [2.731937, 2.266906, 39.3218], [2.656023, 2.868777, -0.015431], [5.578089, 5.126021, 27.308146], [5.574408, 5.106351, 35.305509], [5.543774, 5.087141, 43.446374], [2.74825, 2.277931, 27.294077], [2.740407, 2.272351, 35.305509], [2.694798, 2.255542, 43.356265], [2.771883, 5.049032, 25.285506], [2.764154, 5.016792, 33.298031], [2.736543, 5.00696, 41.356569], [5.559653, 2.20933, 25.285883], [5.557818, 2.182792, 33.304158], [5.527526, 2.169854, 41.369927], [2.72595, 5.141378, 21.31841], [2.725283, 5.193521, 29.294458], [2.716661, 5.19591, 37.312987], [2.7021, -0.503274, 45.378842], [-0.069039, 2.366252, 29.297044], [-0.077002, 2.36191, 37.30686], [-0.174715, 2.304635, 45.397538]]}}, "run_times": ["r²SCAN relaxation of a strained layer in the DFT code, 4 runs (20 atoms): 30 to 114 s each on 16 vCPUs (AMD EPYC, Intel Xeon).", "r²SCAN bands and permittivity of a strained layer in the DFT code, 2 runs (20 atoms): 75 to 219 s each on 16 vCPUs (AMD EPYC, Intel Xeon).", "r²SCAN, HSE06, dielectric-dependent hybrid and spin–orbit levels of a strained layer in the DFT code, 2 runs (20 atoms): 119 to 212 s each on 16 vCPUs (AMD EPYC, Intel Xeon).", "r²SCAN relaxation of the superlattice (120 atoms): 379 s on 16 vCPUs (Intel Xeon)."]}